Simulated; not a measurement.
{"formula": "RbFeRuCl6", "space_group": "C2", "property": "refractive index and optical absorption", "method": {"name": "r²SCAN+U+rVV10 by independent particles, moved to HSE06's gap, without excitons, local fields, phonons or spin–orbit coupling", "program": "dft", "known_error": "We have no test on magnets, and in our tests on 54 other crystals with direct gaps over 1.2 eV, it missed the refractive index measured below the gap by 3% on average."}, "notes": ["In a magnet one shift for all transitions is crude, and those within an ion's own shell, which colour many such crystals, are missing.", "HSE06 can hold up moments and open a false gap in a compound that is really a metal, as many with one d electron or a mixed valence are.", "The onsets share the error of HSE06's gap. In our tests on 44 magnetic insulators of 3d metals, HSE06 missed the measured gap, mostly an edge of absorption, by 0.7 eV on average, and was usually too wide.", "Coordinates of k are in the reciprocal axes of the conventional cell.", "The remaining notes are on the crystal's structure and ground state.", "The crystal's structure is within 0.1 Å of space group P312.", "r²SCAN+U+rVV10 can choose the wrong magnetic order, or give one to a crystal that really has none.", "With a U, an order of the d orbitals can distort a crystal far more than it really does."], "caution": "Some of these results are doubtful; see the notes after them.", "values": {"refractive_index_at_long_wavelengths": 1.91, "electronic_permittivity": 3.64, "refractive_index_at_589_nm": 1.91, "refractive_index_at_589_nm_by_polarisation": {"along b": 1.9, "at 40° from c": 1.9, "at 41° from a": 1.92}, "birefringence_at_long_wavelengths": 0.104, "birefringence_at_589_nm": 0.026, "abbe_number": null, "onset_of_direct_absorption_at_1_per_μm_eV": 1.14, "onset_above_band_gap_eV": 0.14, "onset_of_direct_absorption_at_10_per_μm_eV": 3.26, "direct_absorption_at_589_nm_per_μm": 0, "efficiency_of_an_ideal_solar_cell_0.5_μm_thick_by_direct_absorption_percent": 12.0}, "structure": {"cell": {"a": 6.265, "b": 10.871, "c": 7.294, "beta": 90.33}, "sites": [["Rb", "2a", 0, 0, 0], ["Fe", "2b", 0, 0.3319, 0.5], ["Ru", "2b", 0, 0.6672, 0.5], ["Cl", "4c", 0.1288, 0.5053, 0.6905], ["Cl", "4c", 0.1697, 0.8127, 0.6886], ["Cl", "4c", 0.1896, 0.178, 0.6866]], "relaxed_in": "r²SCAN+U+rVV10 (U = 2.5 eV on Fe)", "starting_structure": "a calculated one from the Alexandria database"}, "ground_state": {"method": "r²SCAN+U+rVV10", "program": "dft", "energy_above_hull_meV_per_atom": 45, "magnetic_order": "ferromagnetic", "kind_of_order_is_decided_in_this_method": false}, "notes_on_the_results": {"notes": ["Every transition is moved up by 0.44 eV, which makes the least direct gap 1.05 eV, as in HSE06. The band gap in HSE06 is 1.00 eV, and without phonons nothing is absorbed between the two.", "The transition across r²SCAN+U+rVV10's least direct gap, at the zone-boundary point k = (0, 1, 0), is forbidden or nearly so: its Kane energy 2|p|²/m is under 0.01 eV. No transition at that point up to 3.0 eV higher has a mean Kane energy of 1 eV.", "Some polarisation reaches 1 per μm at 1.12 eV, but from 1.84 to 2.67 eV none does, and only at 2.90 eV do they all. The first polarisation lies along a and the last at 14° from c, 74° apart. In between, the strongest absorption falls back to 0.00 per μm, at 1.97 eV.", "Up to 8 eV, the mean ε₂, smoothed by 0.1 eV, has 7 peaks, of which the lowest in energy and the most prominent are 0.46 at 1.3 eV, 1.0 at 3.3 eV, 4.3 at 5.4 eV and 3.2 at 6.0 eV.", "The mean index rises by 0.1865 from 656 to 486 nm, for an Abbe number of 4.9, which doesn't count, since the crystal absorbs at or near those wavelengths.", "Sunlight (AM1.5G) offers 48.0 mA/cm² above the band gap of 1.00 eV, of which a film 500 nm thick on a mirror, with no reflection at its front, absorbs 18.8. With only the radiative loss of a perfect absorber with that gap, a film's efficiency would be 12.0%.", "A weaker band lies below the main absorption, and the onset at 1 per μm may be either's.", "The remaining notes are on the crystal's structure and ground state.", "The crystal's relaxation began in space group P312 with 9 atoms in the primitive cell, and didn't keep that symmetry.", "The magnetic order is undecided, since the lowest states are too close to rank with confidence.", "The gap depends on the order: in r²SCAN+U+rVV10 and on the same k-points, another state, with opposed spins and no net moment, has a gap that is 0.07 eV wider.", "The crystal has moments on Ru, which has no U, and in our tests on such compounds the gap in r²SCAN+U+rVV10 was typically a third of HSE06's.", "The ground state leaves out spin–orbit coupling, which is strong on Ru, and can change or remove the moments, and with them the order and any gap."]}, "run_times": {"this_property": ["HSE06 single point with band energies (9 atoms, 36 k-points, bands at 4 k-points, spin-polarised): 77 s on 16 vCPUs (Intel Xeon).", "PBEsol+U single point (9 atoms, 12 k-points, spin-polarised): 7 s on 4 vCPUs (Intel Xeon).", "HSE06 single point (9 atoms, 36 k-points, spin-polarised): 19 s on 16 vCPUs (Intel Xeon).", "r²SCAN+U+rVV10 single point with independent-particle optics (9 atoms, 144 k-points, 36-point k-mesh for the optics, 99 bands, k·p interpolation between the k-points, spin-polarised): 43 s on 16 vCPUs (Intel Xeon).", "r²SCAN+U+rVV10 single point with independent-particle optics (9 atoms, 144 k-points, 1 k-point for the optics, 25 empty bands, spin-polarised): 2.5 min on 16 vCPUs (Intel Xeon).", "Together these used 78 vCPU-minutes."]}}